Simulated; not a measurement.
{"formula": "AgHg2AlTe4", "space_group": "I-42m", "property": "Pockels effect", "method": {"name": "r²SCAN perturbation theory for χ⁽²⁾, the Raman tensors and the Born charges, and r²SCAN+rVV10 finite displacements for the vibrations at Γ, in a clamped cell at 0 K and at low optical frequency", "program": "The DFT code, with our own scripts for combining those by Veithen, Gonze and Ghosez's formula", "known_error": "The error of these figures isn't known, since our tests against measurement counted no such run."}, "notes": ["If spin–orbit coupling, which this response leaves out, makes the real gap narrower than r²SCAN's is without it, the electrons' response is probably larger, and if it closes or inverts the gap these values don't hold.", "The remaining notes are on the crystal's structure and ground state.", "The ground state's two gaps alone don't show whether spin–orbit coupling has inverted the bands.", "r²SCAN+rVV10 puts Cu's and Ag's filled d levels too high, so such a compound's gap is typically 0.6 to 1.1 eV too narrow, and can close.", "With spin–orbit coupling a gap in r²SCAN+rVV10 is usually too narrow, unless the bands are inverted, so it needn't be nearer the real one than the gap without."], "caution": "Some of these results are doubtful; see the notes after them.", "values": {"largest_r_pm_per_V": null, "largest_n3r_pm_per_V": null, "largest_n3r_over_the_permittivity_along_the_field_pm_per_V": null}, "structure": {"cell": {"a": 6.433, "c": 12.531}, "sites": [["Ag", "2a", 0, 0, 0], ["Hg", "4d", 0, 0.5, 0.25], ["Al", "2b", 0, 0, 0.5], ["Te", "8i", 0.2401, 0.2401, 0.3834]], "relaxed_in": "r²SCAN+rVV10", "starting_structure": "a calculated one from the Alexandria database"}, "ground_state": {"method": "r²SCAN+rVV10", "program": "dft", "energy_above_hull_meV_per_atom": 2, "magnetic_order": "none"}, "notes_on_the_results": {"notes": ["This run failed a check, so its figures are only in these notes, as calculated, and aren't given as values. In r²SCAN+rVV10 the least direct gap is only 0.54 eV, which is too small for us to rely on a response of third order.", "The electrons' response keeps r²SCAN's own gap, which is about 0.6 eV on its k-mesh, though a mesh can miss the band edges. The cell is clamped, as above its acoustic resonances, so the part that a piezoelectric strain adds is left out.", "r in pm/V, with its electrons' and its ions' parts in brackets, and x, y and z along a, b and c: r₄₁ = +16.4 (+8.99, +7.39), r₆₃ = +10.2 (+8.97, +1.23), and symmetry gives the rest.", "The largest coefficient for any polarisation of the light and direction of the field is 17.2 pm/V, for light polarised at θ = 48° from z and φ = 45° from x, and a field at θ = 71° from z and φ = 45° from x. The clamped permittivity along that field is 18.1.", "Of that coefficient, taken as positive, the electrons give +10.1 pm/V and the ions +7.16. The ions' largest parts come from the vibrations at 20 cm⁻¹ (+4.41 pm/V, with its kinetic energy 36% on Hg, 34% on Te and 29% on Ag), 41 cm⁻¹ (+1.65 pm/V, with 65% on Hg and 30% on Te) and 100 cm⁻¹ (+1.16 pm/V, with 36% on Ag, 31% on Te and 30% on Hg).", "The electrons' refractive index n at low frequency is 3.243 for light polarised across c and 3.240 along it. A field E changes the refractive index n by −n³rE/2.", "The product n³r reaches 587 pm/V, for about the same light and field as r.", "The ratio of n³r to the clamped permittivity along the field reaches 33.0 pm/V, for light polarised at θ = 51° from z and φ = 45° from x, and a field at θ = 57° from z and φ = 45° from x. There n is 3.242, the clamped permittivity is 17.3, and r is 16.8 pm/V, of which the electrons give +10.3 pm/V and the ions +6.49. The ions' largest parts come from the vibrations at 20 cm⁻¹ (+3.87 pm/V, with its kinetic energy 36% on Hg, 34% on Te and 29% on Ag) and 41 cm⁻¹ (+1.45 pm/V, with 65% on Hg and 30% on Te)."]}, "run_times": {"this_property": ["r²SCAN DFPT Raman tensors and χ⁽²⁾ with their ground state (8 atoms, 4×4×4 k-mesh, 7×7×7 k-mesh for the density and further k-points of its own for the field's response): 46 min on 16 vCPUs (AMD EPYC).", "r²SCAN+rVV10 finite-difference Γ-point phonons with their ground state, 2 runs (8 atoms): 58 s (147 k-points) and 3.7 min (600 k-points) on 16 vCPUs (AMD EPYC).", "r²SCAN DFPT permittivity and Born charges with their ground state (8 atoms, 147 k-points, 147-point k-mesh for the density and further k-points of its own for the field's response): 45 s on 16 vCPUs (AMD EPYC).", "Together these used 14 vCPU-hours."]}}